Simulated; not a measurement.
{"formula": "Sr3Pd4Sb4", "space_group": "Pmmm", "property": "relaxed structure and formation energy", "method": {"name": "r²SCAN+rVV10", "program": "dft"}, "notes": ["A learned potential took the relaxation's first steps, and DFT finished it. No distortion of lower symmetry was looked for, except any that an order of spins or orbitals brings, so the crystal may be unstable against one.", "The values with spin–orbit coupling rest on a further run, with no atom moved. All the others leave it out.", "The hull is built from a list of measured and predicted phases of these elements, in the same method. Most of those were relaxed by a learned potential and then loosely by DFT, which in a few left the potential's cell as it was.", "In our tests the cohesive energies of 22 transition metals missed by 0.4 eV per atom on average, and a compound carries its elements' errors in proportion.", "The states at the Fermi level are averaged over about 0.1 eV.", "A label such as Sr1 counts that element's sites, in the structure's order.", "The formation energy is relative to fcc Sr (ferromagnetic in r²SCAN+rVV10, unlike the real metal; the moments lower that metal by about 8 meV per Sr atom), fcc Pd (ferromagnetic in r²SCAN+rVV10, unlike the real metal; the moments lower that metal by about 10 meV per Pd atom) and rhombohedral Sb."], "structure": {"cell": {"a": 4.462, "b": 4.602, "c": 13.437}, "sites": [["Sr", "1a", 0, 0, 0], ["Sr", "2r", 0, 0.5, 0.3029], ["Pd", "1c", 0, 0, 0.5], ["Pd", "1h", 0.5, 0.5, 0.5], ["Pd", "2s", 0.5, 0, 0.1918], ["Sb", "2s", 0.5, 0, 0.3859], ["Sb", "2t", 0.5, 0.5, 0.107]], "relaxed_in": "r²SCAN+rVV10", "before_relaxation": {"source": "a calculated one from the Open Quantum Materials Database", "space_group": "Pmmm", "cell": {"a": 4.463, "b": 4.637, "c": 13.563}, "sites": [["Sr", "1a", 0, 0, 0], ["Sr", "2r", 0, 0.5, 0.3028], ["Pd", "1c", 0, 0, 0.5], ["Pd", "1h", 0.5, 0.5, 0.5], ["Pd", "2s", 0.5, 0, 0.1913], ["Sb", "2s", 0.5, 0, 0.3848], ["Sb", "2t", 0.5, 0.5, 0.1065]]}}, "values": {"formation_energy_eV_per_atom": -0.913, "energy_above_hull_meV_per_atom": 10, "cohesive_energy_eV_per_atom": 4.08, "band_gap_eV": 0.0, "states_at_fermi_level_per_eV_per_atom": 0.29, "unenhanced_sommerfeld_coefficient_mJ_per_K2_per_mol_of_atoms": 0.67, "density_g_per_cm3": 7.07, "volume_Å3_per_atom": 25.09, "magnetic_order": "none", "formation_energy_with_spin_orbit_eV_per_atom": -0.909, "band_gap_with_spin_orbit_eV": 0.0, "states_at_fermi_level_with_spin_orbit_per_eV_per_atom": 0.29, "dimensions_of_bonding": 3, "is_polar": false, "nearest_neighbours_Å": {"Pd–Sb": 2.57, "Sr–Sb": 3.39, "Sr–Pd": 3.41}, "neighbours": {"Sr1": "4 Pd at 3.41 Å and 8 Sb at 3.51 Å", "Sr2": "6 Sb (4 at 3.39 and 2 at 3.45 Å) and 8 Pd (2 at 3.46, 2 at 3.51 and 4 at 3.54 Å)", "Pd1": "4 Sb at 2.71 Å, 4 Pd at 3.21 Å and 4 Sr at 3.51 Å", "Pd2": "4 Sb at 2.77 Å, 4 Pd at 3.21 Å and 4 Sr at 3.46 Å", "Pd3": "3 Sb (2 at 2.57 and 1 at 2.61 Å) and 6 Sr (2 at 3.41 and 4 at 3.54 Å)", "Sb1": "5 Pd (1 at 2.61, 2 at 2.71 and 2 at 2.77 Å), 1 Sb at 3.07 Å and 4 Sr at 3.39 Å", "Sb2": "2 Pd at 2.57 Å (127° apart), 1 Sb at 2.88 Å and 6 Sr (2 at 3.45 and 4 at 3.51 Å)"}, "lowest_mixture_of_other_formulas": [{"formula": "SrPdSb", "space_group": "P-6m2", "share_of_atoms": 0.545, "formation_energy_eV_per_atom": -1.0, "structure_is_by_analogy": true}, {"formula": "SrPd2Sb2", "space_group": "P4/nmm", "share_of_atoms": 0.455, "formation_energy_eV_per_atom": -0.828, "structure_is_from": "the Materials Project"}], "energy_above_that_mixture_meV_per_atom": 9}, "notes_on_the_results": {"notes": ["The crystal lies 10 meV per atom above another structure of this formula, one from Alexandria in space group Immm. That structure has a formation energy of −0.922 eV per atom and 25.1 Å³ per atom, and is listed with 11 atoms in its primitive cell. On its own mesh of k-points, that structure's gap is zero in r²SCAN+rVV10.", "No lower state came from starting with parallel spins.", "Its electrons could fill whole bands, but these overlap the next by at least 1.72 eV."], "on_the_method": {"known_error": "On compounds with a large volume per atom in our tests, it missed measured formation enthalpies by 0.06 eV per atom and volumes by 1.7% on average. Its competing phases and elements may have used any of our builds. Put on one zero, their energies agreed within 0.13 meV per atom in nine of ten, but about one magnetic run in fifty ended in another state."}}, "run_times": {"relaxation_and_ground_state": ["The learned potential PET-MAD, first guess at the structure, which DFT may not use (11 atoms): 12 s on 4 vCPUs (AMD EPYC).", "r²SCAN+rVV10 single point, 2 runs (11 atoms): 8 s (120 k-points, light settings) and 9 s (32 k-points, spin-polarised) on 4 vCPUs (AMD EPYC).", "r²SCAN+rVV10 single point, 3 runs (11 atoms): from 6 s to 13 s (both of those: 120 k-points, spin-polarised, light settings) on 16 vCPUs, summing to 25 s.", "r²SCAN+rVV10 relaxation, 2 runs (11 atoms): 12 s (168 k-points, 5 steps) and 28 s (324 k-points, 4 steps) on 16 vCPUs.", "r²SCAN+rVV10 single point with band energies (11 atoms, 168 k-points, bands at 177 k-points): 31 s on 16 vCPUs (Intel Xeon).", "r²SCAN+rVV10 single point with density of states (11 atoms, 96 k-points, 768-point k-mesh for the density of states): 23 s on 16 vCPUs (Intel Xeon).", "r²SCAN+rVV10+SOC single point with density of states (11 atoms, 96 k-points, 768-point k-mesh for the density of states): 61 s on 16 vCPUs (Intel Xeon).", "Together these used 50 vCPU-minutes."]}}